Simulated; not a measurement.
{"formula": "KSeO2Cl", "space_group": "P2_1/m", "property": "relaxed structure and formation energy", "method": {"name": "r²SCAN", "program": "dft", "known_error": "On oxides and halides in our tests, it missed measured formation enthalpies by 0.07 eV per atom and volumes by 1% on average. Its competing phases and elements may have used any of our builds. Put on one zero, their energies agreed within 0.13 meV per atom in nine of ten, but about one magnetic run in fifty ended in another state."}, "notes": ["The hull is built from a list of measured and predicted phases of these elements, in the same method. Most of those were relaxed by a learned potential and then loosely by DFT, which in a few left the potential's cell as it was.", "The formation energy is relative to bcc K, trigonal Se, Cl₂ molecules and O₂ molecules.", "Our list of phases has no other structure of this formula, so none was compared.", "The gap in r²SCAN is typically 20 to 30% too narrow, by our tests."], "values": {"formation_energy_eV_per_atom": -1.288, "energy_above_hull_meV_per_atom": 31, "cohesive_energy_eV_per_atom": 3.36, "band_gap_eV": 2.26, "gap_is_direct": true, "least_direct_gap_eV": 2.26, "density_g_per_cm3": 2.75, "volume_Å3_per_atom": 22.39, "magnetic_order": "none", "dimensions_of_bonding": 3, "is_polar": false, "nearest_neighbours_Å": {"Se–O": 1.64, "Se–Cl": 2.55, "K–O": 2.84}, "neighbours": {"K": "6 O (2 at 2.84, 2 at 2.92 and 2 at 3.16 Å) and 3 Cl (2 at 3.33 and 1 at 3.55 Å)", "Se": "2 O at 1.64 Å (107° apart) and 2 Cl at 2.55 and 2.86 Å", "Cl": "2 Se at 2.55 and 2.86 Å (149° apart) and 3 K (2 at 3.33 and 1 at 3.55 Å)", "O": "1 Se at 1.64 Å and 3 K (1 at 2.84, 1 at 2.92 and 1 at 3.16 Å)"}, "shortest_distances_of_other_pairs_Å": {"K–Se": 3.49}, "lowest_mixture_of_other_formulas": [{"formula": "SeO2", "space_group": "P4_2/mbc", "share_of_atoms": 0.6, "formation_energy_eV_per_atom": -0.705, "structure_is_from": "the Materials Project"}, {"formula": "KCl", "space_group": "Fm-3m", "share_of_atoms": 0.4, "formation_energy_eV_per_atom": -2.238, "structure_is_from": "the Materials Project"}], "energy_above_that_mixture_meV_per_atom": 31}, "structure": {"cell": {"a": 5.213, "b": 5.761, "c": 7.568, "beta": 99.89}, "sites": [["K", "2e", 0.1915, 0.25, 0.328], ["Se", "2e", 0.3117, 0.25, 0.7967], ["Cl", "2e", 0.8057, 0.25, 0.8932], ["O", "4f", 0.2805, 0.0216, 0.6661]], "relaxed_in": "r²SCAN", "before_relaxation": {"source": "a calculated one from the Open Quantum Materials Database", "space_group": "P2_1/m", "cell": {"a": 5.17, "b": 5.816, "c": 7.319, "beta": 104.72}, "sites": [["K", "2e", 0.1819, 0.25, 0.3302], ["Se", "2e", 0.3644, 0.25, 0.8178], ["Cl", "2e", 0.8689, 0.25, 0.8867], ["O", "4f", 0.312, 0.018, 0.6802]]}}, "notes_on_the_results": {"notes": ["DFT reaches this structure both by itself and after a learned potential has taken the relaxation's first steps. No distortion of lower symmetry was looked for, except any that an order of spins or orbitals brings, so the crystal may be unstable against one.", "Through its 2 Cl and 2 O, Se shares corners with 2 Se (Se–Cl–Se 149°). That count leaves out K.", "No moments survive from a start with parallel spins.", "The band gap is direct, at the zone-boundary point k = (0.5, 0, −0.5). Here k is in the reciprocal axes of the conventional cell."]}, "run_times": {"relaxation_and_ground_state": ["The learned potential PET-MAD, first guess at the structure, which DFT may not use (10 atoms): 12 s on 4 vCPUs (Intel Xeon).", "r²SCAN single point, 2 runs (10 atoms, spin-polarised): 18 s (40 k-points) and 19 s (48 k-points) on 4 vCPUs (Intel Xeon).", "r²SCAN relaxation, 4 runs (10 atoms): from 11 s (24 k-points, 2 steps) to 24 s (40 k-points, 9 steps) on 4 vCPUs (Intel Xeon), summing to 65 s.", "r²SCAN relaxation (10 atoms, 168 k-points, 3 steps): 9 s on 16 vCPUs (Intel Xeon).", "r²SCAN single point with band energies (10 atoms, 40 k-points, bands at 99 k-points): 4 s on 16 vCPUs (AMD EPYC).", "r²SCAN single point with band energies, 2 runs (10 atoms, 40 k-points): 10 s (bands at 15 k-points) and 15 s (bands at 37 k-points) on 4 vCPUs (Intel Xeon).", "Together these used 13 vCPU-minutes."]}}